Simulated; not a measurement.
{"material": "amorphous Sc₂O₃", "defect": "interstitial N", "method": "These results are calculated by density functional theory, in the hybrid HSE06 unless a key names another functional. The film is modelled by 6 periodic cells, with no surface, which were chosen from 11 for a low energy and a wide gap. First the learned potential PET-MAD-S 1.6 quenched them from the melt at about 300 K/ps, with springs to keep hot anions from pairing. r²SCAN then aged each by keeping whichever of over 100 local disturbances lowered it, and r²SCAN+rVV10 relaxed it to zero stress. Plain r²SCAN then relaxed its atoms once more. Each site is a random hollow of a cell. The film only relaxes about the defect, and isn't melted or annealed with it, so an impurity that was there during growth may be bonded otherwise. The search can move the defect by a bond or more, and to another place at each charge. Our plane-wave PAW DFT code relaxed each charge at fixed volume and spin, first in r²SCAN (500 eV) from distorted starts and from the neighbouring charges' structures, and then in HSE06 (450 eV) from the best of those, at Γ. Spin–orbit coupling and zero-point motion are left out. Charged cells have Kumagai and Oba's correction, and vertical levels that of Gake et al., both in our own code, with the film's dielectric constants from perturbation theory in r²SCAN, at Γ in one to three of its cells.", "known_error": "In our tests, mostly on vacancies, H and main-group guests in oxides and nitrides, a site's thermodynamic level in HSE06 moved by 0.05 eV in VASP at the same structures (root mean square), by 0.2 in a cell four times as large, and by 0.2 with 60% more starts, which moved a mean of six sites by 0.1. Most hardly moved, and a few by 1 eV or more. Those starts moved HSE06's vertical levels by 0.4 eV, and formation energies in both HSE06 and r²SCAN by 0.2, apart from two sites in Si₃N₄. Where we compared them, HSE06's gaps of such cells lay from about 1.5 eV under measured ones (SiO₂ and AlN) to about 1 over (Nb₂O₅), so whether a level near an edge is in a real film's gap isn't settled.", "check_against_measurements": "In HSE06, eleven vertical levels in amorphous oxides were 0.9 eV from measured absorption, photoemission and detrapping energies (root mean square), which misses our bar of 0.6, though an absorption also has the attraction that these leave out. The error in a change was 1.2 eV, against 2.1 for predicting none. HSE06's thermodynamic levels in two silicate glasses failed against redox potentials in melts: under 80% of pairs were in order, and changes were worse than predicting none. A melt compensates each charge and these cells don't, and the errors follow the defect's charge, by about 1 eV for each unit.", "definitions": "A level is the Fermi level at which two relaxed charges are equal in energy, whatever barrier lies between them. A vertical level keeps the atoms of its first charge, and has no attraction between electron and hole. Each method's edges are its own highest filled and lowest empty levels of the same cell with nothing added. They can be tail states, and they and the film's own traps can lie on the miscoordinated atoms that a fast quench leaves. U is the level at which a charge gains an electron less that at which it loses one. It is given only at sites where every carrier is on or beside the defect, so its mean needn't be the difference of the mean levels. A carrier counts as spread if under about half of it lies in a sphere of 15 atoms' volume. So small a cell can't hold a shallow, hydrogen-like state. A state with no unpaired electron is spin-restricted. Each method has its own state of each charge, which is the lowest that it found, except that one with a spread carrier has to be 0.7 eV lower to count, and one with a carrier trapped elsewhere 0.5 eV. Charges that weren't tried can be lower, as the film itself can trap further carriers. A bond is any contact within 0.45 Å of the covalent radii's sum that no third atom bridges at over 80°. Formation energies have the Fermi level at the method's own valence edge, and exchange atoms with N₂ molecules. They leave out what the glass itself gained, where undoing the defect shows a gain. An atom's spin or share is that in its Voronoi cell.", "charges_tried": ["+1", "0", "−1", "−2", "−3"], "site": "6 of 6", "place_angstrom": [6.51, 3.02, 5.84], "the_host_cells_atoms_by_number_of_bonds_in_r2scan": {"O": {"3": 11, "4": 47, "5": 5}, "Sc": {"5": 11, "6": 26, "7": 5}}, "structure_before_relaxing_made_from_the_r2scan_host": {"lattice_angstrom": [[10.749, 0.004, 0.119], [0.006, 10.828, -0.389], [0.119, -0.389, 11.073]], "positions_angstrom": {"O1": [7.87, 3.09, 1.65], "O2": [8.05, 6.37, 4.39], "O3": [10.41, 5.9, 5.78], "O4": [9.61, 8.1, 2.52], "O5": [0.47, 0.42, 10.65], "O6": [5.82, 0.09, 9.94], "O7": [10.68, 8.54, 6.09], "O8": [8.49, 8.98, 4.66], "O9": [9.65, 0.44, 4.93], "O10": [7.33, 9.63, 2.13], "O11": [8.49, 6.71, 7.61], "O12": [3.04, 10.02, 10.82], "O13": [5.06, 10.69, 5.31], "O14": [1.41, 7.15, 3.74], "O15": [2.46, 1.36, 5.03], "O16": [10.0, 0.78, 2.23], "O17": [8.26, 1.19, 7.16], "O18": [8.86, 2.32, 9.85], "O19": [8.72, 3.81, 4.57], "O20": [0.76, 10.02, 3.03], "O21": [8.19, 4.95, 10.36], "O22": [0.47, 8.38, 8.57], "O23": [3.87, 9.91, 2.3], "O24": [2.87, 8.77, 5.28], "O25": [8.31, 9.67, 8.05], "O26": [4.74, 6.94, 1.35], "O27": [3.66, 5.22, 3.93], "O28": [5.63, 8.47, 4.0], "O29": [10.45, 9.1, -0.01], "O30": [10.24, 5.45, 3.1], "O31": [7.9, 7.93, 10.43], "O32": [3.59, 4.81, 8.78], "O33": [10.65, 6.36, 0.24], "O34": [5.71, 0.81, 1.76], "O35": [0.77, 2.86, 8.81], "O36": [5.37, 4.53, 0.22], "O37": [4.52, 6.53, 6.08], "O38": [5.31, 8.5, 7.76], "O39": [2.96, -0.4, 8.24], "O40": [6.33, 2.83, 9.13], "O41": [6.06, 6.21, 9.04], "O42": [3.1, 2.01, 10.81], "O43": [4.62, 3.0, 5.43], "O44": [2.4, 5.02, 1.35], "O45": [8.42, 0.02, 10.83], "O46": [0.68, 5.55, 8.78], "O47": [0.11, 0.12, 7.93], "O48": [1.96, 4.44, 5.77], "O49": [3.23, 2.32, 8.07], "O50": [1.15, 3.18, 3.33], "O51": [1.83, 8.14, 1.21], "O52": [6.68, 4.62, 6.57], "O53": [9.13, 4.09, 7.77], "O54": [2.13, 7.05, 7.15], "O55": [10.56, 2.51, 5.88], "O56": [5.52, 8.52, 10.67], "O57": [10.68, 3.56, 0.59], "O58": [6.91, 1.3, 4.12], "O59": [7.58, 6.55, 1.63], "O60": [3.23, 7.63, 9.7], "O61": [6.18, 4.54, 3.26], "O62": [4.07, 2.88, 2.43], "O63": [1.91, 1.2, 2.07], "Sc64": [10.06, 7.41, 4.41], "Sc65": [0.09, 4.18, 4.66], "Sc66": [9.51, 1.89, 0.65], "Sc67": [7.46, 0.83, 9.07], "Sc68": [2.32, 8.95, 3.33], "Sc69": [8.28, 4.92, 2.87], "Sc70": [6.18, 2.53, 2.78], "Sc71": [9.14, 7.6, 0.65], "Sc72": [4.33, 9.62, 9.21], "Sc73": [4.37, 3.19, 9.66], "Sc74": [5.67, 10.42, 3.31], "Sc75": [9.24, 10.09, 2.96], "Sc76": [8.39, 1.95, 5.29], "Sc77": [3.9, 1.34, 6.37], "Sc78": [4.17, 6.64, 8.16], "Sc79": [3.02, 3.25, 4.24], "Sc80": [0.97, 10.42, 0.84], "Sc81": [5.35, 4.88, 5.12], "Sc82": [6.25, 6.8, 0.02], "Sc83": [10.0, 2.2, 7.77], "Sc84": [7.33, 7.86, 3.26], "Sc85": [7.17, 3.7, -0.13], "Sc86": [10.22, 4.27, 10.02], "Sc87": [0.98, 6.3, 1.9], "Sc88": [4.82, 8.74, 5.77], "Sc89": [7.22, 7.95, 8.52], "Sc90": [1.62, 9.13, 6.96], "Sc91": [6.76, 10.26, 0.19], "Sc92": [7.28, 4.61, 8.44], "Sc93": [1.68, 3.15, 1.28], "Sc94": [10.01, 9.87, 9.41], "Sc95": [1.87, 1.11, 9.23], "Sc96": [1.27, 7.26, 10.09], "Sc97": [8.44, 5.31, 6.04], "Sc98": [4.36, 5.07, 1.99], "Sc99": [3.74, 8.54, 0.66], "Sc100": [0.73, 1.2, 3.98], "Sc101": [2.01, 4.13, 7.79], "Sc102": [3.73, 1.02, 1.32], "Sc103": [9.27, 10.05, 6.22], "Sc104": [10.61, 6.81, 7.54], "Sc105": [2.6, 6.42, 5.29], "N106": [6.51, 3.02, 5.84]}}, "gap_in_hse06_ev": 5.51, "gap_in_r2scan_ev": 4.24, "levels": [{"charges": "+1/0", "above_valence_edge_in_hse06_ev": 2.78, "below_conduction_edge_in_hse06_ev": 2.73, "above_valence_edge_in_r2scan_ev": 1.94}, {"charges": "0/−1", "above_valence_edge_in_hse06_ev": 2.64, "below_conduction_edge_in_hse06_ev": 2.87, "above_valence_edge_in_r2scan_ev": 1.85}, {"charges": "−1/−2", "above_valence_edge_in_hse06_ev": 3.55, "below_conduction_edge_in_hse06_ev": 1.96, "above_valence_edge_in_r2scan_ev": 2.73}, {"charges": "−2/−3", "above_valence_edge_in_hse06_ev": 2.58, "below_conduction_edge_in_hse06_ev": 2.93, "above_valence_edge_in_r2scan_ev": 1.88}, {"charges": "+1/−1", "above_valence_edge_in_hse06_ev": 2.71, "below_conduction_edge_in_hse06_ev": 2.8, "above_valence_edge_in_r2scan_ev": 1.89}, {"charges": "−1/−3", "above_valence_edge_in_hse06_ev": 3.06, "below_conduction_edge_in_hse06_ev": 2.45, "above_valence_edge_in_r2scan_ev": 2.31}], "vertical_levels": [{"from_charge": "+1", "to_charge": "0", "above_valence_edge_in_hse06_ev": 4.34, "below_conduction_edge_in_hse06_ev": 1.16}, {"from_charge": "0", "to_charge": "+1", "above_valence_edge_in_hse06_ev": 1.19, "below_conduction_edge_in_hse06_ev": 4.32}, {"from_charge": "0", "to_charge": "−1", "above_valence_edge_in_hse06_ev": 4.03, "below_conduction_edge_in_hse06_ev": 1.48}, {"from_charge": "−1", "to_charge": "0", "above_valence_edge_in_hse06_ev": 1.02, "below_conduction_edge_in_hse06_ev": 4.49}, {"from_charge": "−2", "to_charge": "−1", "above_valence_edge_in_hse06_ev": 0.85, "below_conduction_edge_in_hse06_ev": 4.66}, {"from_charge": "−2", "to_charge": "−3", "above_valence_edge_in_hse06_ev": 4.02, "below_conduction_edge_in_hse06_ev": 1.49}, {"from_charge": "−3", "to_charge": "−2", "above_valence_edge_in_hse06_ev": 1.28, "below_conduction_edge_in_hse06_ev": 4.23}], "u_by_charge_in_hse06_ev": {"0": -0.15, "−1": 0.91, "−2": -0.96}, "states_in_hse06": [{"charge": "+1", "unpaired_electrons": 2, "carriers": "on or beside the defect", "lowest_of_the_charges_tried_at_fermi_levels": "below 2.71 eV", "formation_energy_in_hse06_ev": 0.95, "formation_energy_in_r2scan_ev": 1.49, "correction_included_in_hse06_ev": 0.17, "bonds_of_the_added_N": "O at 1.24, Sc at 2.34, Sc at 2.68 Å", "new_bonds_between_anions": ["O43–N106 at 1.24 Å"], "atoms_with_most_spin": [{"atom": "N106", "spin": 1.3}, {"atom": "O43", "spin": 0.5, "from_the_added_atom_angstrom": 1.2, "bonds": "N at 1.24, Sc at 2.26, Sc at 2.30 Å"}], "other_minima": [{"uncorrected_energy_over_this_in_hse06_ev": 0.25, "unpaired_electrons": 0}], "unpaired_electrons_tried_in_either_method": [0, 2], "starts": {"HSE06": 2, "r²SCAN": 24}, "largest_force_ev_per_angstrom": 0.041, "relaxed_positions_of_atoms_that_moved_over_0.15_angstrom": {"O2": [7.6, 6.24, 4.42], "O4": [9.54, 8.29, 2.59], "O20": [0.91, 10.03, 3.05], "O27": [3.82, 5.17, 3.99], "O30": [10.19, 5.61, 3.12], "O36": [5.29, 4.37, 0.18], "O43": [4.68, 2.8, 5.81], "O52": [6.56, 4.79, 6.51], "O53": [8.98, 4.07, 7.69], "O58": [7.33, 1.01, 3.9], "O61": [6.2, 4.53, 3.01], "Sc64": [10.23, 7.55, 4.37], "Sc75": [8.97, 10.32, 3.03], "Sc77": [3.62, 0.95, 6.56], "Sc81": [5.69, 5.43, 4.85], "N106": [5.67, 2.75, 5.07]}}, {"charge": "0", "unpaired_electrons": 1, "carriers": "on or beside the defect", "formation_energy_in_hse06_ev": 3.73, "formation_energy_in_r2scan_ev": 3.42, "bonds_of_the_added_N": "O at 1.32, Sc at 2.16, Sc at 2.26, Sc at 2.34 Å", "new_bonds_between_anions": ["O43–N106 at 1.32 Å"], "atoms_with_most_spin": [{"atom": "N106", "spin": 0.63}, {"atom": "O43", "spin": 0.25, "from_the_added_atom_angstrom": 1.3, "bonds": "N at 1.32, Sc at 2.17, Sc at 2.20 Å"}], "unpaired_electrons_tried_in_either_method": [1, 3], "starts": {"HSE06": 2, "r²SCAN": 31}, "largest_force_ev_per_angstrom": 0.027, "relaxed_positions_of_atoms_that_moved_over_0.15_angstrom": {"O2": [7.55, 6.2, 4.43], "O4": [9.55, 8.26, 2.58], "O27": [3.8, 5.17, 3.96], "O30": [10.18, 5.6, 3.12], "O43": [4.59, 2.87, 5.94], "O58": [7.25, 1.05, 3.96], "O61": [6.17, 4.55, 2.94], "Sc64": [10.25, 7.57, 4.37], "Sc75": [9.0, 10.28, 3.04], "Sc77": [3.67, 1.01, 6.56], "Sc79": [3.15, 3.19, 4.31], "Sc81": [5.68, 5.2, 4.88], "N106": [5.32, 2.89, 4.84]}}, {"charge": "−1", "unpaired_electrons": 0, "carriers": "on or beside the defect", "lowest_of_the_charges_tried_at_fermi_levels": "above 2.71 eV and below 3.06 eV", "formation_energy_in_hse06_ev": 6.37, "formation_energy_in_r2scan_ev": 5.27, "correction_included_in_hse06_ev": -0.02, "bonds_of_the_added_N": "O at 1.47, Sc at 2.16, Sc at 2.18, Sc at 2.28 Å", "new_bonds_between_anions": ["O43–N106 at 1.47 Å"], "other_minima": [{"uncorrected_energy_over_this_in_hse06_ev": 0.06, "unpaired_electrons": 0}], "unpaired_electrons_tried_in_either_method": [0, 2], "starts": {"HSE06": 2, "r²SCAN": 35}, "largest_force_ev_per_angstrom": 0.011, "relaxed_positions_of_atoms_that_moved_over_0.15_angstrom": {"O4": [9.54, 8.28, 2.58], "O20": [0.91, 10.07, 3.05], "O43": [4.34, 3.41, 5.87], "O58": [7.29, 1.02, 3.95], "Sc70": [6.11, 2.54, 2.99], "Sc75": [8.97, 10.3, 3.05], "Sc77": [4.03, 1.38, 6.3], "Sc81": [5.45, 4.97, 5.03], "N106": [5.17, 2.63, 4.94]}}, {"charge": "−2", "unpaired_electrons": 1, "carriers": "on or beside the defect", "formation_energy_in_hse06_ev": 9.91, "formation_energy_in_r2scan_ev": 8.0, "correction_included_in_hse06_ev": 0.11, "bonds_of_the_added_N": "Sc at 2.09, Sc at 2.16, Sc at 2.21, Sc at 2.34 Å", "atoms_with_most_spin": [{"atom": "N106", "spin": 0.8}], "unpaired_electrons_tried_in_either_method": [1], "starts": {"HSE06": 1, "r²SCAN": 25}, "largest_force_ev_per_angstrom": 0.012, "relaxed_positions_of_atoms_that_moved_over_0.15_angstrom": {"O1": [8.0, 3.17, 1.64], "O4": [9.45, 8.34, 2.57], "O6": [5.89, -0.04, 9.78], "O8": [8.26, 9.1, 4.69], "O10": [7.11, 9.64, 2.09], "O13": [5.25, 10.59, 5.56], "O15": [2.32, 1.45, 5.22], "O20": [0.94, 10.07, 3.07], "O32": [3.62, 4.65, 8.71], "O34": [5.78, 1.03, 1.43], "O35": [0.96, 2.85, 8.61], "O39": [2.83, -0.57, 8.38], "O43": [4.13, 3.42, 6.0], "O46": [0.56, 5.69, 8.9], "O48": [1.81, 4.53, 5.68], "O49": [3.47, 2.04, 8.12], "O57": [10.82, 3.53, 0.52], "O58": [7.34, 1.1, 3.91], "O62": [3.9, 2.99, 2.25], "Sc74": [5.63, 10.49, 3.48], "Sc75": [8.87, 10.34, 3.02], "Sc77": [4.04, 1.32, 6.19], "Sc101": [2.46, 3.7, 7.42], "N106": [4.8, 1.64, 4.14]}}, {"charge": "−3", "unpaired_electrons": 0, "lowest_of_the_charges_tried_at_fermi_levels": "above 3.06 eV", "formation_energy_in_hse06_ev": 12.5, "formation_energy_in_r2scan_ev": 9.88, "correction_included_in_hse06_ev": 0.42, "bonds_of_the_added_N": "Sc at 2.06, Sc at 2.09, Sc at 2.18, Sc at 2.30, Sc at 2.31 Å", "other_minima": [{"uncorrected_energy_over_this_in_hse06_ev": 0.43, "unpaired_electrons": 0}], "unpaired_electrons_tried_in_either_method": [0], "starts": {"HSE06": 2, "r²SCAN": 15}, "largest_force_ev_per_angstrom": 0.014, "relaxed_positions_of_atoms_that_moved_over_0.15_angstrom": {"O1": [8.04, 3.17, 1.63], "O4": [9.49, 8.33, 2.6], "O6": [5.93, -0.1, 9.74], "O8": [8.27, 9.11, 4.68], "O10": [7.14, 9.64, 2.07], "O12": [3.19, 10.0, 11.02], "O13": [5.31, 10.55, 5.63], "O15": [2.28, 1.54, 5.28], "O20": [0.99, 10.1, 3.05], "O23": [4.0, 9.79, 2.37], "O28": [5.55, 8.35, 4.11], "O32": [3.61, 4.61, 8.58], "O33": [10.58, 6.42, 0.37], "O34": [5.82, 1.15, 1.31], "O35": [0.99, 2.84, 8.51], "O38": [5.23, 8.37, 7.85], "O39": [2.78, -0.62, 8.47], "O42": [3.02, 2.08, 10.63], "O43": [4.22, 3.38, 5.84], "O44": [2.42, 5.14, 1.25], "O46": [0.51, 5.7, 8.93], "O48": [1.82, 4.53, 5.65], "O49": [3.53, 1.97, 8.01], "O57": [10.81, 3.55, 0.49], "O58": [7.4, 1.06, 3.91], "O61": [6.15, 4.4, 3.3], "O62": [3.85, 3.07, 2.11], "Sc70": [6.2, 2.38, 2.85], "Sc71": [9.14, 7.73, 0.74], "Sc74": [5.7, 10.48, 3.61], "Sc75": [8.92, 10.34, 3.01], "Sc76": [8.55, 1.98, 5.29], "Sc77": [4.12, 1.32, 6.03], "Sc79": [3.12, 3.14, 4.08], "Sc88": [4.79, 8.64, 5.87], "Sc93": [1.88, 3.17, 1.2], "Sc101": [2.5, 3.58, 7.28], "Sc102": [3.84, 0.88, 1.85], "N106": [4.67, 1.43, 3.92]}}]}